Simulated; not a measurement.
{"formula": "BaSO4", "space_group": "Pnma", "property": "relaxed structure and ground state", "method": {"name": "r²SCAN", "program": "VASP 6.6.1", "in_general": "The crystal is relaxed with density functional theory in VASP, a plane-wave PAW code, using r²SCAN, a meta-GGA functional, with spin. DFT starts from a learned potential's guess (PET-MAD or PET-OMat) where that lies near the starting structure, and from the starting structure too where the guess goes far. A few collinear magnetic orders are tried wherever a moment survives, and the relaxation keeps the starting symmetry unless such an order lowers it. All this is at 0 K, for perfectly ordered crystals, without zero-point energy, spin–orbit coupling, a Hubbard U or long-range dispersion forces. VASP gives the energies, forces and stresses, and our own optimiser moves the atoms and the cell, with the stress corrected for the finite cutoff."}, "structure": {"cell": {"a": 8.907, "b": 5.452, "c": 7.176}, "sites": [["Ba", "4c", 0.1846, 0.25, 0.1576], ["S", "4c", 0.0635, 0.25, 0.6906], ["O", "4c", 0.1847, 0.25, 0.5502], ["O", "4c", 0.4137, 0.25, 0.8938], ["O", "8d", 0.0808, 0.0294, 0.8113]], "relaxed_in": "r²SCAN", "starting_structure": "a measured one from the Crystallography Open Database", "before_relaxation": {"space_group": "Pnma", "cell": {"a": 8.881, "b": 5.454, "c": 7.157}, "sites": [["Ba", "4c", 0.1845, 0.25, 0.1584], ["S", "4c", 0.0625, 0.25, 0.691], ["O", "4c", 0.1824, 0.25, 0.5501], ["O", "4c", 0.412, 0.25, 0.8927], ["O", "8d", 0.0806, 0.0301, 0.8111]]}}, "values": {"volume_Å3_per_atom": 14.52, "density_g_per_cm3": 4.45, "formation_energy_eV_per_atom": -2.452, "cohesive_energy_eV_per_atom": 5.15, "band_gap_eV": 7.02, "least_direct_gap_eV": 7.07, "magnetic_order": "none"}, "measured": ["Measured at 293 K: a = 8.881 Å, b = 5.454 Å and c = 7.157 Å (Paulsen et al., Zeitschrift für Kristallographie - New Crystal Structures, 2023; COD 8107510). The relaxed volume is 0.5% larger. In the measured cell, the relaxed fractional coordinates put every atom within 0.02 Å of its measured place."], "notes_on_the_results": {"notes": ["Relaxed BaSO₄: space group Pnma, 24 atoms in the primitive cell, 14.52 Å³ per atom, 4.45 g/cm³", "Neighbours: Ba has 12 O at 2.78 to 3.33 Å. S has 4 O (1 at 1.47, 1 at 1.48 and 2 at 1.49 Å). O1 has 1 S at 1.48 Å and 3 Ba (1 at 2.82 and 2 at 3.06 Å). O2 has 1 S at 1.47 Å and 3 Ba (1 at 2.78 and 2 at 3.33 Å). O3 has 1 S at 1.49 Å and 3 Ba (1 at 2.81, 1 at 2.82 and 1 at 2.91 Å). The shortest Ba–S distance is 3.52 Å.", "Formation energy: −2.452 eV per atom, from bcc Ba (space group Im-3m), orthorhombic S₈ (space group Fddd) and O₂ molecules.", "Cohesive energy: 5.15 eV per atom, from free atoms. The elements' own are Ba 2.03, S 2.93, O 2.81.", "Magnetism: no moments survive from a start with parallel spins.", "Band gap (r²SCAN): 7.02 eV, indirect, from a point near k = (0, 0, 0.33) to Γ. At their nearest, the two edges' k-points lie 0.29 Å⁻¹ apart. The least direct gap is 7.07 eV, at Γ. Here k is in the reciprocal axes of the conventional cell."]}, "run_times": {"this_calculation": ["The learned potential PET-MAD, first guess at the structure, which DFT may not use (24 atoms): 11 s on 4 vCPUs (Intel Xeon).", "VASP, r²SCAN single point (24 atoms, 18 k-points, spin-polarised, light settings): 9.5 min on 4 vCPUs (AMD EPYC).", "VASP, r²SCAN single point (24 atoms, 72 k-points): 4.0 min on 16 vCPUs (AMD EPYC).", "The learned potential PET-OMat, finite-difference Hessian to precondition DFT's relaxation (24 atoms): 11 s on 4 vCPUs (AMD EPYC).", "VASP, r²SCAN relaxation (24 atoms, 18 k-points, 3 steps): 6.2 min on 16 vCPUs (AMD EPYC).", "VASP, r²SCAN single point with band energies (24 atoms, 36 k-points, bands at 89 k-points): 7.6 min on 16 vCPUs (Intel Xeon).", "Together these used 5.4 vCPU-hours."]}}